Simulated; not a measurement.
{"formula": "Ca6Co5O15", "space_group": "C2", "property": "orbital make-up of the electronic states", "method": {"name": "r²SCAN+U (U = 2.3 eV on Co), with Löwdin's projections of the states", "program": "our DFT code", "known_error": "In our tests on eleven compounds of Cr to Ni, VASP's U, which acts on other orbitals than our DFT code's, gave the d states 1 to 9 points more of the valence edge, in one made the lowest empty state another band's, and moved the d states' centre up by up to 0.4 eV and the anion's p down by up to 0.6 in the five where those were compared, while another choice of orbitals often changes a share by 10 to 60% of itself."}, "notes": ["Our DFT code projects the states on free atoms' orbitals, made orthogonal by Löwdin's method, and our own script averages over energy, so counts and shares are approximate.", "A shell's centre is the mean energy of the middle 80% of its filled states, over all its element's atoms, and its marks are the means around their 10% and 90% points. Its count includes its share of the bonds, so a formally empty shell has one too.", "What a shell has below the lowest energy that is counted, as in the 2s bands of N, O and F, is left out, so its count can be short.", "Energies are from the valence-band top, and states are counted down to −12 eV. A shell may have gaps between its marks, so its centre is a mean and needn't be a level. Weight in a distant band can pull a mark far out, and the centre too.", "The U lowers the filled states of the shell that it acts on and raises the empty ones, so these figures depend on its size.", "The shares of the highest filled and the lowest empty state are means over any states that are degenerate with them. Those within 0.3 eV can differ, since a flatter band nearby can outweigh that state.", "The rest of the states lies in shells that aren't named, such as most elements' outer s, or in no orbital, as between the atoms. Most metals' empty p shells aren't projected on, so their neighbours' counts and shares take in part of that weight.", "The empty d shell of Ca is projected on for the shares, and not for the counts.", "The d shell of Ca is wide enough to take in part of the neighbours' states, so its weight in the filled states can be too high.", "The remaining notes are on the crystal's structure and ground state.", "In our tests on oxides, the gap in r²SCAN with a U missed measured ones by 0.5 eV on average, and was about as often too wide as too narrow.", "r²SCAN+U can choose the wrong magnetic order, or give one to a crystal that really has none.", "With a U, an order of the d orbitals can distort a crystal far more than it really does."], "caution": "The crystal's structure or ground state is in some doubt; see the notes after the results.", "structure": {"cell": {"a": 9.75, "b": 9.067, "c": 6.657, "beta": 95.07}, "sites": [["Ca", "2a", 0, 0, 0], ["Ca", "2b", 0, 0.8336, 0.5], ["Ca", "4c", 0.1503, 0.2978, 0.809], ["Ca", "4c", 0.1806, 0.4646, 0.3554], ["Co", "2a", 0, 0.6395, 0], ["Co", "4c", 0.0994, 0.1443, 0.4], ["Co", "4c", 0.202, 0.6432, 0.8017], ["O", "2b", 0, 0.3052, 0.5], ["O", "4c", 0.0388, 0.5289, 0.7813], ["O", "4c", 0.0737, 0.7903, 0.8432], ["O", "4c", 0.08, 0.0628, 0.6605], ["O", "4c", 0.1224, 0.2378, 0.1479], ["O", "4c", 0.1917, 0.6127, 0.0712], ["O", "4c", 0.194, 0.9846, 0.2818], ["O", "4c", 0.2156, 0.7125, 0.5341]], "relaxed_in": "r²SCAN+U (U = 2.3 eV on Co)", "starting_structure": "a guess, made by putting other elements into another crystal's structure, and relaxing or resizing it with learned potentials"}, "values": {"filled_shells": {"Co 3d": {"electrons_per_atom": 7.0, "centre_eV": -2.99, "lower_mark_eV": -5.6, "upper_mark_eV": -0.4}, "O 2p": {"electrons_per_atom": 5.1, "centre_eV": -2.72, "lower_mark_eV": -5.1, "upper_mark_eV": -0.7}}, "shares_within_0.3_eV_of_the_valence_band_top_percent": {"Co 3d": 55, "O 2p": 41, "Ca 3d": 2, "the rest": 1}, "shares_within_0.3_eV_of_the_conduction_band_bottom_percent": {"Co 3d": 73, "O 2p": 23, "Ca 3d": 2, "the rest": 2}, "shares_of_the_highest_filled_state_percent": {"Co 3d": 48, "O 2p": 48, "Ca 3d": 3, "the rest": 1}, "shares_of_the_lowest_empty_state_percent": {"Co 3d": 78, "O 2p": 19, "Ca 3d": 2, "the rest": 2}, "other_spins_edge_below_the_valence_band_top_eV": 0.02, "other_spins_edge_above_the_conduction_band_bottom_eV": 0.24, "top_and_bottom_have_opposite_spins": false}, "ground_state": {"method": "r²SCAN+U", "program": "our DFT code", "energy_above_hull_meV_per_atom": 35, "magnetic_order": "ferrimagnetic", "kind_of_order_is_decided_in_this_method": false}, "notes_on_the_results": {"notes": ["The remaining notes are on the crystal's structure and ground state.", "The crystal's relaxation began in space group R32 with 26 atoms in the primitive cell, and didn't keep that symmetry.", "The magnetic order is undecided, since the lowest states are too close to rank with confidence.", "The electrons with a U may settle in several states, and this is the lowest that a search found in this cell."]}, "run_times": {"this_property": ["Our DFT code, r²SCAN+U single point with density of states, 2 runs (26 atoms, 4×4×4 k-mesh, 9×9×9 k-mesh for the density of states, spin-polarised): 4.3 to 5.1 min each on 16 vCPUs (AMD EPYC).", "Of these, the runs added for the analysis of the shells (methods run: r²SCAN+U) used 82 vCPU-minutes.", "Of these, the runs added for the analysis of the band edges (methods run: r²SCAN+U) used 69 vCPU-minutes.", "A calculation may also rest on runs that weren't added for it."]}}